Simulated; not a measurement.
{"formula": "Ti2WZn", "space_group": "P4/mmm", "property": "electric field gradients and quadrupole couplings", "method": {"name": "r²SCAN", "program": "dft", "known_error": "In our tests on 74 crystals, 83 quadrupole couplings of various elements lay typically 10% from the measured ones, and within 25% four times in five, though small ones can be far off."}, "notes": ["The gradients are for atoms at rest. Vzz is the tensor's principal value of largest size. A coupling is the size of eQVzz/h, for the isotope's tabulated quadrupole moment Q (Stone, IAEA, INDC(NDS)-0833, 2021).", "Spin–orbit coupling is left out, which can move the gradients at and beside W. In our tests it moved some heavy elements' by next to nothing, and Bi's in Bi₂Se₃ by over half.", "We haven't compared a gradient at W with measurement, so the known error doesn't cover it."], "caution": "Some of these results are doubtful; see the notes after them.", "values": {"sites": {"Ti": {"Vzz_1e21_V_per_m2": 3.94, "asymmetry": 0.45, "isotope": "49Ti", "quadrupole_coupling_size_MHz": 23.5, "highest_NQR_line_MHz": 4.93}, "W": {"Vzz_1e21_V_per_m2": -22.1, "asymmetry": 0.0}, "Zn": {"Vzz_1e21_V_per_m2": 1.24, "asymmetry": 0.0, "Vzz_axis": "along c", "isotope": "67Zn", "quadrupole_coupling_size_MHz": 3.65, "highest_NQR_line_MHz": 1.09}}}, "structure": {"cell": {"a": 4.33, "c": 3.302}, "sites": [["Ti", "2e", 0, 0.5, 0.5], ["W", "1a", 0, 0, 0], ["Zn", "1c", 0.5, 0.5, 0]], "relaxed_in": "r²SCAN", "starting_structure": "a calculated one from the Alexandria database"}, "ground_state": {"method": "r²SCAN", "program": "dft", "energy_above_hull_meV_per_atom": 78, "magnetic_order": "none"}, "notes_on_the_results": {"notes": ["At Ti and W, a coarser mesh of k-points may change the gradient by up to a quarter, or by 0.04 × 10²¹ V/m² where it is small."]}, "run_times": {"this_property": ["r²SCAN single point with electric field gradients (4 atoms, 15,552 k-points): 8 s on 16 vCPUs (AMD EPYC).", "r²SCAN single point with electric field gradients (4 atoms, 6,272 k-points): 36 s on 4 vCPUs (Intel Xeon).", "Together these used 4.5 vCPU-minutes."]}}